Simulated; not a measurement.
{"material": "amorphous Si₇₆Mg₂₄ oxide", "family": "silicate glasses and oxynitrides", "design": {"base": "Si", "second": "Mg", "second_percent": 24, "third": null, "third_percent": 0, "fourth": null, "fourth_percent": 0, "nitrogen": 0}, "nominal_atomic_percent": {"Mg": 8.7, "O": 63.77, "Si": 27.54}, "method": "The learned potential PET-MAD-S 1.6 cooled 6 melts of about 101 atoms (starting temperature 4000 to 4500 K) at 88 to 99 K/ps, with its pressure corrected to DFT's, to 45% of their starting temperature, and then to 300 K in a few ps. r²SCAN+rVV10 then relaxed each glass's atoms and volume at 0 K. Springs kept the hot anions from pairing. So fast a quench leaves more disorder than a real glass has, and the composition may really crystallise or unmix. VASP then calculated the cells in r²SCAN+rVV10 at one k-point, without spin. A cell counts as relaxed if no force is over 0.15 eV/Å. A learned potential proposes how the ions follow a strain or a field, and directions in which it slides are pinned. That can leave one cell's modulus a fifth too high. The moduli are Voigt's averages, an upper bound. Neighbours are counted within 1.32 times the cation's usual distance to its three nearest anions, and their means are over the cations. The mean bond length averages each kind of bond's median. The formation energy is from the elements' crystals and molecules, whose runs had their own cutoff and k-meshes, with no correction. The electrons' responses are plain r²SCAN's. The spectrum is of independent electrons on a finer mesh, with the empty bands raised by HSE06's shift. Tauc's line is fitted where α is 30,000 to 200,000 per cm, and no gap is given where it ends well below the cells' lowest transitions. The index is at 633 nm, from ε∞ in a finite field, with that spectrum's dispersion.", "check_against_measurements": {"summary": "Against measurements on dense films and bulk glasses of oxides and oxynitrides, this method's mean error, and its root-mean-square error in a change, were: density 1% low and 5% (45 cases); Young's modulus 18% low and 21% (29 cases); index 1% high and 3% (34 cases); dielectric constant κ 3% low and 37% (76 cases); Tauc gap 13% low and 23% (31 cases, and 1 with no value). Over amorphous materials of all sorts, they were 1% high and 2% for 50 bond lengths, and 1% high and 13% for 53 coordination numbers. No formation energy or thermal conductivity was compared.", "properties": {"density": {"bar": "met", "least_change_taken_as_resolved": "12%"}, "Young's modulus": {"bar": "missed, with an error in a change of 21% (23% among films), against a bar of 11% and 64% for predicting no change", "least_change_taken_as_resolved": "26%"}, "refractive index": {"bar": "missed, with an error in a change of 4.1% among films, against a bar of 3.5% and 19% for predicting no change", "least_change_taken_as_resolved": "7%"}, "dielectric constant κ": {"bar": "missed, with an error in a change of 37% (45% among films), against a bar of 15% and 90% for predicting no change", "least_change_taken_as_resolved": "45%"}, "Tauc gap": {"bar": "missed, with an error in a change of 23%, against a bar of 9% and 39% for predicting no change", "least_change_taken_as_resolved": "26%"}, "mean bond length": {"bar": "missed, with an error in a change of 2.7% among films, against a bar of 2% and 22% for predicting no change", "least_change_taken_as_resolved": "4%"}, "mean coordination number": {"bar": "missed, with an error in a change of 13% (15% among films), against a bar of 10% and 69% for predicting no change", "least_change_taken_as_resolved": "17%"}}}, "density_g_per_cm3": {"mean": 2.381, "standard_error": 0.031, "cells": 6}, "youngs_modulus_gpa": {"mean": 74.308, "standard_error": 4.476, "cells": 6}, "refractive_index": {"mean": 1.508, "standard_error": 0.009, "cells": 4}, "static_dielectric_constant": {"mean": 4.914, "standard_error": 0.248, "cells": 4}, "tauc_gap_ev": {"mean": 6.507, "standard_error": 0.089, "cells": 4}, "mean_coordination": {"mean": 4.077, "standard_error": 0.025, "cells": 6}, "mean_bond_length_angstrom": {"mean": 1.72, "standard_error": 0.005, "cells": 6}, "formation_energy_ev_per_atom": {"mean": -2.957, "standard_error": 0.007, "cells": 6}, "reuss_lower_bound_on_youngs_modulus_gpa": 64.927, "neighbours": {"Mg": {"O": {"number": 4.302, "median_distance_angstrom": 2.007}}, "O": {"Mg": {"number": 0.589, "median_distance_angstrom": 2.007}, "Si": {"number": 1.729, "median_distance_angstrom": 1.622}}, "Si": {"O": {"number": 4.006, "median_distance_angstrom": 1.622}}}, "spectrum": {"note": "Near and below the gap it includes the defect states that so fast a quench leaves.", "photon_energy_ev": [5.5, 6.0, 6.5, 7.0, 7.5, 8.0, 8.5, 9.0, 9.5], "epsilon_2": [0.0, 0.008, 0.026, 0.071, 0.137, 0.25, 0.413, 0.572, 0.789]}, "notes_on_the_results": {"remarks": ["HSE06's highest filled and lowest empty levels at Γ, which may be a defect's, lie 5.92, 5.89, 5.89, 5.63 eV apart in the cells. It puts the six levels on each side of the gap 1.12 eV further apart, on average, than r²SCAN does.", "Tauc's line is fitted to the cells' mean r²SCAN spectrum of independent electrons, raised by that much, where α is 30,000 to 200,000 cm⁻¹. α first reaches 10,000 cm⁻¹ at 6.80 eV and 100,000 cm⁻¹ at 8.50 eV.", "The cells' own indices are 1.509, 1.528, 1.510, 1.483, and those cells' mean density is 2.400 g/cm³."]}, "run_times": ["melt and quench on the learned potential PET-MAD-S 1.6 (with VASP's single points, to correct its pressure), 6 runs (99 to 102 atoms): 4,690 to 7,009 s each on 4 vCPUs (AMD EPYC).", "r²SCAN+rVV10 relaxation in VASP, 6 runs (99 to 102 atoms): 214 to 910 s each on 16 vCPUs (AMD EPYC, Intel Xeon).", "r²SCAN response to a field in VASP, 4 runs (100 to 102 atoms): 671 to 860 s each on 16 vCPUs (Intel Xeon).", "r²SCAN+rVV10 force constants in VASP, 4 runs (100 to 102 atoms): 376 to 651 s each on 16 vCPUs (AMD EPYC, Intel Xeon).", "r²SCAN+rVV10 elastic constants in VASP, 6 runs (99 to 102 atoms): 599 to 1,006 s each on 16 vCPUs (AMD EPYC, Intel Xeon).", "HSE06 levels in VASP, 4 runs (100 to 102 atoms): 124 to 353 s each on 16 vCPUs (AMD EPYC, Intel Xeon).", "r²SCAN optical spectrum in VASP, 4 runs (100 to 102 atoms): 327 to 586 s each on 16 vCPUs (AMD EPYC, Intel Xeon).", "r²SCAN response to a field in VASP (again, by damped steps, as the Born charges had missed their sum rule), 3 runs (100 to 102 atoms): 1,898 to 2,215 s each on 16 vCPUs (AMD EPYC)."]}